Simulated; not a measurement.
{"formula": "SrLa2Se3", "space_group": "Immm", "property": "Bader charges", "method": {"name": "r²SCAN+rVV10, with Bader's analysis of the density", "program": "our DFT code", "known_error": "In our tests on over 100 crystals, our DFT code's and VASP's mean charges of an element differed by 0.01 e in the median, and by about 0.3 e at most, in perchlorates, where our DFT code's match a calculation with all the electrons."}, "notes": ["A Bader charge is not an oxidation state: in a salt it's usually smaller, and in an alloy it also counts how the atoms share the space.", "Our own script averages the atoms' charges, and gives any maximum of the density on a bond between two like atoms of a non-metal or metalloid to those atoms.", "Electrons between the atoms, as in an electride, count as an atom's unless the density has a maximum there."], "caution": "The crystal's structure or ground state is in some doubt; see the notes after the results.", "values": {"mean_charges_e": {"Sr": 1.42, "La": 1.58, "Se": -1.53}, "mean_basin_volumes_Å3": {"Sr": 18.9, "La": 23.8, "Se": 35.1}}, "structure": {"cell": {"a": 4.301, "b": 6.117, "c": 13.062}, "sites": [["Sr", "2a", 0, 0, 0], ["La", "4i", 0, 0, 0.3344], ["Se", "2d", 0.5, 0, 0.5], ["Se", "4j", 0.5, 0, 0.167]], "relaxed_in": "r²SCAN+rVV10", "starting_structure": "a calculated one from the Alexandria database"}, "ground_state": {"method": "r²SCAN+rVV10", "program": "our DFT code", "energy_above_hull_meV_per_atom": 38, "magnetic_order": "none"}, "notes_on_the_results": {"notes": ["The remaining notes are on the crystal's structure and ground state.", "Another structure of this formula, one from OQMD in space group P-3m1, lies 20 meV per atom below the crystal."]}, "run_times": {"this_property": ["Our DFT code, r²SCAN+rVV10 single point with Bader charges (6 atoms, 540 k-points): 36 s on 4 vCPUs (Intel Xeon)."]}}